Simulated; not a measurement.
{"formula": "ZnP2", "space_group": "Pna2_1", "property": "dielectric response", "method": {"name": "r²SCAN perturbation theory, at 0 K", "program": "dft", "known_error": "In our tests against measurements, in r²SCAN, electronic permittivities of main-group and closed-shell compounds were typically 4% too high (65 crystals), and static ones under 20 were 4% off (85, mostly measured at room temperature)."}, "notes": ["The indices and the reflectance, at normal incidence, hold well below the gap and above the vibrations, and the polarisability is by Clausius and Mossotti's relation. A single permittivity is a mean over directions, and the single index and the reflectance follow from the mean electronic permittivity. The principal indices are listed lowest first, and the birefringence is their spread.", "Tensors have x along a and y in the plane of a and b, and a Born tensor is that of the atom at its site's listed position, with a row for each direction of the field. An element's sites are numbered in the structure's order.", "The listed frequencies are harmonic, at Γ and transverse, with each degenerate set given once. Stability away from Γ wasn't calculated.", "The static permittivity is for a cell that keeps its shape, so it leaves out any part from a piezoelectric strain.", "The remaining notes are on the crystal's structure and ground state.", "The gap in r²SCAN is typically 20 to 30% too narrow, by our tests."], "caution": "Some of these results are doubtful; see the notes after them.", "values": {"static_permittivity": 9.86, "electronic_permittivity": 8.94, "ionic_permittivity": 0.92, "refractive_index": 2.99, "principal_refractive_indices": [2.911, 3.009, 3.049], "birefringence": 0.138, "reflectance_below_the_gap": 0.249, "electronic_polarisability_Å3_per_formula_unit": 10.2, "static_permittivity_tensor": [[9.4, 0, 0], [0, 10.3, 0], [0, 0, 9.93]], "electronic_permittivity_tensor": [[8.48, 0, 0], [0, 9.05, 0], [0, 0, 9.3]], "born_charges_e": [{"site": "Zn", "mean": 1.41, "tensor": [[1.49, -0.18, -0.35], [-0.13, 1.6, -0.04], [-0.13, 0.15, 1.13]]}, {"site": "P1", "mean": -0.79, "tensor": [[-0.83, -0.25, 0.33], [0.07, -0.91, -0.23], [0.38, 0.05, -0.62]]}, {"site": "P2", "mean": -0.62, "tensor": [[-0.66, 0.09, 0.05], [-0.24, -0.69, -0.51], [-0.21, -0.53, -0.51]]}], "infrared_active_frequencies_cm-1": [89, 114, 117, 127, 129, 134, 175, 208, 228, 241, 247, 283, 325, 339, 340, 342, 362, 365, 422, 452, 456, 462, 472, 474], "permittivity_that_each_adds": [0.01, 0.0, 0.03, 0.01, 0.01, 0.0, 0.05, 0.05, 0.01, 0.26, 0.23, 0.12, 0.02, 0.01, 0.02, 0.04, 0.01, 0.04, 0.0, 0.0, 0.0, 0.0, 0.01, 0.0], "other_optical_frequencies_cm-1": [88, 120, 139, 184, 286, 331, 333, 424, 466], "highest_polar_longitudinal_frequency_cm-1": 474}, "measured": ["Measured on ZnP2 (P41212): refractive index 3.115 (single crystal, at 632.8 nm, along c, 293 K).", "Measured on ZnP2 (P41212): refractive index 3.28 (single crystal, at 632.8 nm, in the basal plane, 293 K).", "Measured on ZnP2 (P21/c): static permittivity 10.1 (along b).", "Measured on ZnP2 (P21/c): static permittivity 9.3 (along c).", "Measured on ZnP2 (P21/c): static permittivity 9.1 (along a)."], "structure": {"cell": {"a": 9.228, "b": 5.108, "c": 5.005}, "sites": [["Zn", "4a", 0.1481, 0.0969, 0], ["P", "4a", 0.0034, 0.7414, 0.156], ["P", "4a", 0.132, 0.4306, 0.3354]], "relaxed_in": "r²SCAN", "starting_structure": "a calculated one from the Alexandria database"}, "ground_state": {"method": "r²SCAN", "program": "dft", "energy_above_hull_meV_per_atom": 0, "magnetic_order": "none"}, "notes_on_the_results": {"notes": ["The k-mesh may be coarse for the vibrations. It wasn't refined further, since a small error in their forces would change the static permittivity by under 4%.", "Of the 0.92 that the ions add to the mean permittivity, 0.26 comes from the vibration at 241 cm⁻¹ (kinetic energy 55% P and 45% Zn), 0.23 from that at 247 cm⁻¹ (52% Zn and 48% P) and 0.12 from that at 283 cm⁻¹ (78% P and 22% Zn). The polar vibrations' mean frequency, weighted by what each adds and taken over inverse squares, is 249 cm⁻¹. That leaves out those under 129 cm⁻¹, which together add only 0.04.", "The lowest optical vibration's kinetic energy is 58% Zn and 42% P, and the highest one's 100% P."]}, "run_times": {"this_property": ["r²SCAN DFPT Γ-point phonons, permittivity and Born charges with their ground state (12 atoms, 64 k-points, further k-points of its own for the field's response): 78 s on 16 vCPUs (AMD EPYC)."]}}